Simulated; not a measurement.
{"formula": "C14H8N6S2", "space_group": "P-1", "property": "refractive index and optical absorption", "method": {"name": "r²SCAN+rVV10 by independent particles, moved to HSE06's gap, without excitons, local fields, phonons or spin–orbit coupling", "program": "dft", "known_error": "In our tests on three crystals of molecules or rare-gas atoms the refractive index was 6 to 9% too high, partly because their relaxed cells are denser than the measured ones."}, "notes": ["Local fields, which are strong in a molecule or a molecular ion, would lower the index most along its bonds, and can halve the birefringence.", "The onsets rest on HSE06's gap, which is too narrow in such crystals, and leave out excitons, which lower a real edge and so take back much of that error, or reverse it. In our two tests, that gap lay 0.3 and 0.4 eV above the measured edge of absorption.", "Coordinates of k are in the reciprocal axes of the conventional cell.", "The remaining notes are on the crystal's structure and ground state.", "In a crystal of molecules, the gap in r²SCAN+rVV10 was typically 35 to 45% narrower than by G₀W₀ in our tests."], "values": {"refractive_index_at_long_wavelengths": 1.95, "electronic_permittivity": 3.8, "refractive_index_at_589_nm": 2.04, "refractive_index_at_589_nm_by_polarisation": {"at 37° from c": 1.87, "at 32° from b": 2.02, "at 23° from a": 2.21}, "birefringence_at_long_wavelengths": 0.288, "birefringence_at_589_nm": 0.337, "abbe_number": 14, "onset_of_direct_absorption_at_1_per_μm_eV": 3.54, "onset_above_band_gap_eV": 0.06, "onset_of_direct_absorption_at_10_per_μm_eV": 3.71, "direct_absorption_at_589_nm_per_μm": 0, "efficiency_of_an_ideal_solar_cell_0.5_μm_thick_by_direct_absorption_percent": 1.1}, "structure": {"cell": {"a": 6.123, "b": 8.943, "c": 12.015, "alpha": 84.79, "beta": 85.03, "gamma": 78.49}, "sites": [["C", "2i", 0.0375, 0.1473, 0.3817], ["C", "2i", 0.1427, 0.0245, 0.7001], ["C", "2i", 0.1491, 0.8793, 0.6658], ["C", "2i", 0.2099, 0.8866, 0.3573], ["C", "2i", 0.2197, 0.0288, 0.3943], ["C", "2i", 0.2642, 0.1545, 0.9553], ["C", "2i", 0.2685, 0.1198, 0.0701], ["C", "2i", 0.3017, 0.5774, 0.2324], ["C", "2i", 0.3033, 0.6229, 0.1153], ["C", "2i", 0.3953, 0.7559, 0.3723], ["C", "2i", 0.4262, 0.1707, 0.1259], ["C", "2i", 0.4289, 0.7467, 0.9343], ["C", "2i", 0.4386, 0.6181, 0.3155], ["C", "2i", 0.4478, 0.7161, 0.0498], ["H", "2i", 0.0405, 0.2595, 0.4082], ["H", "2i", 0.142, 0.1181, 0.9088], ["H", "2i", 0.1511, 0.0558, 0.1147], ["H", "2i", 0.2952, 0.7891, 0.6745], ["H", "2i", 0.285, 0.0515, 0.7367], ["H", "2i", 0.3048, 0.7038, 0.894], ["H", "2i", 0.3658, 0.0453, 0.4328], ["H", "2i", 0.4324, 0.1478, 0.2158], ["N", "2i", 0.0325, 0.8607, 0.3094], ["N", "2i", 0.1544, 0.4896, 0.2662], ["N", "2i", 0.1537, 0.5682, 0.0648], ["N", "2i", 0.3811, 0.4801, 0.6534], ["N", "2i", 0.4022, 0.2341, 0.8955], ["N", "2i", 0.4534, 0.2429, 0.5548], ["S", "2i", 0.0236, 0.4702, 0.1581], ["S", "2i", 0.2736, 0.4016, 0.5599]], "relaxed_in": "r²SCAN+rVV10", "starting_structure": "a measured one from the Crystallography Open Database"}, "ground_state": {"method": "r²SCAN+rVV10", "program": "dft", "energy_above_hull_meV_per_atom": 266, "magnetic_order": "none"}, "notes_on_the_results": {"notes": ["Every transition is moved up by 0.72 eV, which makes the least direct gap 3.54 eV, as in HSE06. The band gap in HSE06 is 3.48 eV, and without phonons nothing is absorbed between the two.", "The transition across r²SCAN+rVV10's least direct gap, at the zone-boundary point k = (0, 0, 0.5), is forbidden or nearly so: its Kane energy 2|p|²/m is under 0.01 eV. The first transition at that point whose mean Kane energy is 1 eV or more lies 0.46 eV higher.", "Some polarisation reaches 1 per μm at 3.54 eV, and at 4.06 eV all of them do, a spread of 0.52 eV. The first polarisation lies at 28° from b and the last at 22° from c, 89° apart.", "Up to 11 eV, the mean ε₂, smoothed by 0.1 eV, has 5 peaks, of which the lowest in energy and the most prominent are 4.4 at 4.1 eV, 3.8 at 5.4 eV, 3.5 at 6.1 eV and 2.1 at 9.8 eV.", "The remaining notes are on the crystal's structure and ground state.", "Its volume ends 6% smaller than in the measured structure from which it began. The calculation leaves out thermal and zero-point expansion."]}, "run_times": {"this_property": ["HSE06 single point with band energies (60 atoms, 18 k-points, bands at 8 k-points): 78 s on 32 vCPUs (Intel Xeon).", "r²SCAN+rVV10 single point with independent-particle optics (60 atoms, 30 k-points, 257 bands, k·p interpolation between the k-points): 77 s on 16 vCPUs (Intel Xeon).", "r²SCAN+rVV10 single point with independent-particle optics (60 atoms, 30 k-points, 1 k-point for the optics, 86 empty bands): 66 s on 16 vCPUs (Intel Xeon).", "Together these used 80 vCPU-minutes."]}}